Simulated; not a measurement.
{"formula": "Mg3CdTe4", "space_group": "P-43m", "property": "point defect", "of": {"defect": "Te vacancy"}, "method": {"name": "r²SCAN+rVV10 supercell at one k-point, searched from several starting structures in PBEsol, corrected for its size, and set against HSE06's band edges, with the energies of the states that are stable or nearly so from a larger supercell of 96 atoms", "program": "VASP 6.6.1, with our DFT code for the band edges and the permittivity, and pydefect 0.10.1 for the correction", "known_error": "Seven anion vacancies' levels were 0.6 eV from measured ones on average; formation energies were 0.5 eV off for Schottky and Frenkel pairs, nearly all in halides, and a like calculation of neutral oxygen vacancies was 0.8 eV off; those tests had no larger supercell."}, "notes": ["Charges from +2 to −2 were calculated, in a supercell of 48 atoms whose images lie 11.2 Å apart. There, at one mean-value k-point, away from Γ, VASP relaxed 13 defect structures with PBEsol, and then, with r²SCAN+rVV10, the best at each charge that the defect held. A relaxation stops, often at its first step in the second functional, once it is predicted to gain under 4 meV more in the first or 8 meV in the second, and that gain is counted. One that runs out of steps may have up to 50 meV left. The size correction (after Kumagai and Oba) uses a static permittivity of 7.9.", "The remaining notes are on the crystal's structure and ground state.", "The gap in r²SCAN+rVV10 is typically 20 to 30% too narrow, by our tests.", "With spin–orbit coupling a gap in r²SCAN+rVV10 is usually too narrow, so it needn't be nearer the real one than the gap without."], "caution": "Some of these results are doubtful; see the notes after them.", "structure": {"cell": {"a": 6.458}, "sites": [["Mg", "3c", 0, 0.5, 0.5], ["Cd", "1a", 0, 0, 0], ["Te", "4e", 0.253, 0.253, 0.253]], "relaxed_in": "r²SCAN+rVV10", "starting_structure": "an ordered model of a disordered alloy, made by putting other elements into a structure from the Materials Project or the Crystallography Open Database and relaxing it with the learned potential PET-OMat"}, "values": {"host_band_gap_eV": 2.75, "stable_charges": [2, 0, -1], "transition_levels": [{"charges": "+2/0", "above_valence_band_eV": 1.29, "below_conduction_band_eV": 1.46}, {"charges": "0/-1", "above_valence_band_eV": 2.46, "below_conduction_band_eV": 0.3}], "formation_energy_with_fermi_level_at_valence_band_top_eV": {"+2": -0.12, "+1": 1.51, "0": 2.46, "-1": 4.92, "-2": 7.78}, "formation_energy_with_fermi_level_in_mid_gap_eV": 2.46, "growth_for_these_energies": {"favours_the_defect": "most", "chemical_potentials_from_elements_at_0_K_eV": {"Te": -1.03}, "in_equilibrium_with": ["elemental Cd", "solid MgTe from the Materials Project"]}, "opposite_growth": {"chemical_potentials_from_elements_at_0_K_eV": {"Te": -0.09}, "in_equilibrium_with": ["solid CdTe from the Materials Project", "solid MgTe₂ from the Materials Project"], "adds_to_formation_energy_eV": 0.95}, "unpaired_electrons": {"+2": 0, "0": 0, "-1": 1}, "capture_of_a_carrier": {"charge_before": 1, "captures": "hole", "zero_phonon_line_eV": 1.63, "relaxation_energy_eV": 1.01, "mean_phonon_energy_meV": 13, "huang_rhys_factor": 78.1, "classical_barrier_to_nonradiative_capture_eV": 0.09, "emission_peak_if_radiative_eV": 0.62, "emission_width_at_300_K_eV": 0.54}}, "ground_state": {"method": "r²SCAN+rVV10", "program": "our DFT code", "energy_above_hull_meV_per_atom": 2, "magnetic_order": "none"}, "notes_on_the_results": {"notes": ["Aligned by the mean electrostatic potential, HSE06's valence-band top lies 0.26 eV below r²SCAN+rVV10's, and its conduction-band bottom 0.10 eV above r²SCAN+rVV10's, whose gap is 2.40 eV with the supercell's settings. These values leave out spin–orbit coupling, which narrows the ground state's gap by 0.26 eV. Unless it is said below, a deep level stays put while those edges move, so its depth changes by that edge's shift.", "With r²SCAN+rVV10, VASP also relaxed the states that are stable or nearly so in a larger supercell, of 96 atoms whose images lie 15.8 Å apart, and corrected them likewise. That changed their energies by −0.03 eV at +2, −0.01 eV at +1, −0.03 eV at 0, −0.01 eV at −1 and +0.01 eV at −2. The results include those changes, while the structures, the relaxation that follows a capture and any other state's energy are the first cell's. Counting from the valence-band top, the first cell alone gave (+2/0) at 1.29 eV; (0/−1) at 2.44 eV.", "The level (+2/0) takes more than one electron at once (negative U), and there the charge +1 lies 0.34 eV higher.", "At a charge of +2, its 3 nearest Mg (at first 2.79 Å away) move about 0.7 Å outwards, and its nearest Cd (at first 2.83 Å away) moves about 0.75 Å outwards. At a charge of 0, one Cd atom nearby moves 1.1 Å towards the site, and then has 3 Te at 3.07 to 3.10 Å and 3 Mg at 3.44 to 3.53 Å. At a charge of −1, with one unpaired electron and 45% of the atoms' spin on one Cd and two Mg, one Cd atom nearby moves 1.2 Å towards the site, and then has 3 Mg at 3.01 to 3.50 Å and 3 Te at 3.07 to 3.27 Å.", "These energies put the crystal 2 meV per atom above its competing phases of other formulas, which is within the functional's error, so it is taken as level with them, which narrows the chemical potentials' range or fixes them.", "At a charge of +1 the defect can capture a hole from the valence-band top, which frees 1.63 eV. The atoms then move, by 12.3 amu^½ Å in mass-weighted distance, and give 1.01 eV to phonons, so the emission peaks at 0.62 eV. Of that relaxation, 0.11 eV is the correction for the cell's size, mostly for the ions' polarisation beyond it. The motion and its forces are only those within the cell. By the forces that set off that motion, the phonons' mean energy is 13 meV, and so the Huang–Rhys factor is 78. That makes the band 0.27 eV wide at half its height in the cold, and 0.54 eV at 300 K. The two states' parabolas cross 0.09 eV up, which is the classical barrier to capture without light. Any error in HSE06's gap passes into these energies. This capture is at the level (+2/+1), 1.63 eV above the valence-band top and 1.13 eV below the conduction-band bottom. That isn't among the levels above, since the state at a charge of +1 misses being stable by 0.34 eV where it comes nearest. In that state, with one unpaired electron and 39% of the atoms' spin on one Cd, its 3 nearest Mg (at first 2.79 Å away) move about 0.3 Å outwards, and its nearest Cd (at first 2.83 Å away) moves about 0.3 Å inwards. Stiff modes rule the phonons' mean energy, so the Huang–Rhys factor is a lower bound. In our tests in GaN, this method's emission peaks were 0.15 to 0.9 eV too low.", "With the Fermi level less than 0.06 eV above the valence-band top its energy is below zero, so it would form until it had pushed the Fermi level back.", "Only the nearest neighbours are listed, so longer bonds may be left out. HSE06 often makes so wide a gap too narrow, by a few tenths of an eV or, in the widest, by over 2 eV, so levels may lie further from one edge or both than is given, and one just inside the true gap may be missed. The edges' error also passes into the formation energies of charged states, and of those with a shallow or localised carrier."]}, "run_times": {"this_property": ["Our DFT code, r²SCAN single point, 2 runs (8 atoms): 12 s (32 k-points) and 12 s (128 k-points) on 4 vCPUs (Intel Xeon).", "Our DFT code, r²SCAN single point with band energies, 3 runs (8 atoms): from 7 s (5×5×5 k-mesh, bands at 4 k-points) to 13 s (32 k-points, bands at 19 k-points) on 4 vCPUs (Intel Xeon), summing to 28 s.", "Our DFT code, HSE06 single point (8 atoms, 32 k-points): 16 s on 16 vCPUs (AMD EPYC).", "Our DFT code, r²SCAN DFPT Γ-point phonons, permittivity and Born charges with their ground state (8 atoms, 54 k-points, further k-points of its own for the field's response): 99 s on 4 vCPUs (Intel Xeon 6975P-C).", "pydefect, finite-size charge corrections, 20 runs: 2 to 3 s each on 4 vCPUs (AMD EPYC), summing to 42 s.", "Its runs, timed or not, include those on the perfect crystal, and any on an element, but not those behind its hull of competing phases."]}}